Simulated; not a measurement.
{"formula": "Ca2NiPtO6", "space_group": "C2/m", "property": "magnetic ground state among collinear orders", "method": {"name": "r²SCAN+U (U = 2.4 eV on Ni)", "program": "dft", "known_error": "On oxides and halides with a U in our tests, it told rightly whether a magnet has a net moment or is an antiferromagnet in 158 of 184, missed measured ordered moments by 0.3 μB on average, and gave an order to 10 of 11 that really have none. Its competing phases and elements may have used any of our builds. Put on one zero, their energies agreed within 0.13 meV per atom in nine of ten, but about one magnetic run in fifty ended in another state."}, "notes": ["The moments are spins alone, and a site's is that within a sphere whose radius is about 0.4 of its atom's shortest bond.", "A label such as O1 counts that element's sites, in the structure's order.", "The values with spin–orbit coupling rest on a further run, with no atom moved and the spins started along c. All the others leave it out.", "The polarisation is averaged over about 0.1 eV.", "Moments that are too large can reverse the polarisation's sign, as they do in iron.", "The magnetic orders were compared without spin–orbit coupling, which is strong on Pt, and can change which is lowest."], "caution": "Some of these results are doubtful; see the notes after them.", "structure": {"cell": {"a": 9.423, "b": 5.394, "c": 5.513, "beta": 125.31}, "sites": [["Ca", "4i", 0.2505, 0, 0.7349], ["Ni", "2a", 0, 0, 0], ["Pt", "2d", 0, 0.5, 0.5], ["O", "4i", 0.257, 0, 0.1548], ["O", "8j", 0.059, 0.2506, 0.3142]], "relaxed_in": "r²SCAN+U (U = 2.4 eV on Ni)", "starting_structure": "a calculated one from the Alexandria database"}, "values": {"magnetic_order": "ferrimagnetic", "kind_of_order_is_decided_in_this_method": true, "net_moment_μB_per_formula_unit": 0.0, "site_moments_μB": {"Ni": 1.56, "Pt": -0.48, "O1": -0.16, "O2": -0.15}, "spin_polarisation_at_fermi_level_percent": 96, "with_spin_orbit": {"sizes_of_spin_moments_μB": {"Ni": 1.57, "Pt": 0.35, "O": 0.11}, "net_spin_moment_μB_per_formula_unit": 0.49}, "without_it_on_the_same_k_points": {"sizes_of_spin_moments_μB": {"Ni": 1.56, "Pt": 0.48, "O": 0.15}, "net_spin_moment_μB_per_formula_unit": 0.0}, "list_of_orders": [{"order": "parallel spins on Ni with Pt opposed", "energy_meV_per_magnetic_atom": -26}, {"order": "spins opposed in none of the Ni–Pt pairs at 3.84 Å, all at 3.87 Å and all of the Ni–Ni pairs at 5.46 Å", "energy_meV_per_magnetic_atom": -14.3}, {"order": "spins opposed in half of the Ni–Pt pairs at 3.84 Å, half at 3.87 Å and none of the Ni–Ni pairs at 5.46 Å", "energy_meV_per_magnetic_atom": -11.2}, {"order": "parallel spins (0.6 μB on Pt)", "energy_meV_per_magnetic_atom": 0}]}, "ground_state": {"method": "r²SCAN+U", "program": "dft", "energy_above_hull_meV_per_atom": 91}, "notes_on_the_results": {"notes": ["By their coarse meshes of k-points, the list's energies can be several meV off.", "In r²SCAN the crystal comes out with no moments instead.", "Another structure of this formula, one from Alexandria in space group P2_1/c, lies 32 meV per atom below the crystal.", "The pairs that O bridges at over 140° are Ni–O–Pt at 3.85 Å (147 to 154°), all opposed.", "This is the lowest state found from 11 collinear starts. The list's distances and energies, per Ni, are from rougher runs with fewer k-points, on the structure relaxed from parallel spins. With the two compared states relaxed and with the full k-points, the best other state whose large spins aren't parallel (spins opposed in half of the Ni–Pt pairs at 3.84 Å, half at 3.87 Å and none of Ni–Ni at 5.46 Å) lies 7.6 meV per Ni higher. The list leaves out further states, from −8.4 up.", "The electrons with a U may settle in several states, and this is the lowest that a search found in this cell.", "The spin of the negative moments has a gap of 2.27 eV, with the Fermi level within 0.05 eV of its lower edge.", "The crystal comes out as a metal with its U, which suits insulators: a U favours moments, and an order of charges or orbitals that would open a gap can be missed.", "Spin–orbit coupling takes the ground state's density of states at the Fermi level from 0.44 to 0.31 per eV per atom."]}}